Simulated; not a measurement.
{"material": "amorphous Sn₇₀In₃₀ oxide", "family": "amorphous oxide semiconductors", "design": {"base": "Sn", "second": "In", "second_percent": 30, "third": null, "third_percent": 0, "fourth": null, "fourth_percent": 0}, "nominal_atomic_percent": {"In": 10.53, "O": 64.91, "Sn": 24.56}, "method": "One cell of this glass, which learned potentials quenched from the melt and DFT then relaxed. One cell's values scatter about the glass's. Springs kept the hot anions from pairing. So fast a quench leaves more disorder than a real glass has, and the composition may really crystallise or unmix. VASP then calculated the cells in r²SCAN+rVV10 at one k-point, without spin. A cell counts as relaxed if no force is over 0.15 eV/Å. A learned potential proposes how the ions follow a strain or a field, and directions in which it slides are pinned. That can leave one cell's modulus a fifth too high. The moduli are Voigt's averages, an upper bound. Neighbours are counted within 1.32 times the cation's usual distance to its three nearest anions, and their means are over the cations. The mean bond length averages each kind of bond's median. The formation energy is from the elements' crystals and molecules, whose runs had their own cutoff and k-meshes, with no correction. The electrons' responses are plain r²SCAN's. The spectrum is of independent electrons on a finer mesh, with the empty bands raised by HSE06's shift. Tauc's line is fitted where α is 30,000 to 200,000 per cm, and no gap is given where it ends well below the cells' lowest transitions. The index is at 633 nm, from ε∞ in a finite field, with that spectrum's dispersion.", "check_against_measurements": {"summary": "Against measurements on dense films and bulk glasses of oxides and oxynitrides, this method's mean error, and its root-mean-square error in a change, were: density 1% low and 5% (45 cases); Young's modulus 18% low and 21% (29 cases); index 1% high and 3% (34 cases); dielectric constant κ 3% low and 37% (76 cases); Tauc gap 13% low and 23% (31 cases, and 1 with no value). Over amorphous materials of all sorts, they were 1% high and 2% for 50 bond lengths, and 1% high and 13% for 53 coordination numbers. No formation energy or thermal conductivity was compared.", "properties": {"density": {"bar": "met", "least_change_taken_as_resolved": "12%"}, "Young's modulus": {"bar": "missed, with an error in a change of 21% (23% among films), against a bar of 11% and 64% for predicting no change", "least_change_taken_as_resolved": "26%"}, "refractive index": {"bar": "missed, with an error in a change of 4.1% among films, against a bar of 3.5% and 19% for predicting no change", "least_change_taken_as_resolved": "7%"}, "dielectric constant κ": {"bar": "missed, with an error in a change of 37% (45% among films), against a bar of 15% and 90% for predicting no change", "least_change_taken_as_resolved": "57%"}, "mean bond length": {"bar": "missed, with an error in a change of 2.7% among films, against a bar of 2% and 22% for predicting no change", "least_change_taken_as_resolved": "4%"}, "mean coordination number": {"bar": "missed, with an error in a change of 13% (15% among films), against a bar of 10% and 69% for predicting no change", "least_change_taken_as_resolved": "17%"}}}, "atoms_in_the_cell": {"In": 10, "O": 65, "Sn": 25}, "density_g_per_cm3": 6.673, "youngs_modulus_gpa": 115.781, "mean_coordination": 5.886, "mean_bond_length_angstrom": 2.087, "formation_energy_ev_per_atom": -1.747, "bulk_modulus_gpa": 130.949, "shear_modulus_gpa": 42.798, "failures": [], "structure_from_the_learned_potential": {"cubic_cell_side_angstrom": 10.875, "positions_angstrom": {"In": [[1.349, 9.701, 1.751], [8.258, 4.373, 0.226], [3.191, 8.94, 4.943], [6.521, 7.249, 1.043], [7.541, 8.927, 8.669], [6.231, 2.846, 2.839], [4.534, 5.821, 4.241], [5.937, 9.924, 2.957], [0.496, 7.265, 3.856], [8.15, 5.334, 3.638]], "O": [[6.638, 8.457, 6.864], [6.079, 4.764, 3.552], [10.526, 4.443, 10.541], [8.608, 9.599, 1.699], [1.393, 8.074, 5.787], [4.568, 0.887, 0.348], [4.117, 3.501, 10.469], [7.455, 0.894, 10.517], [3.076, 8.755, 0.632], [5.887, 9.289, 1.026], [6.888, 1.465, 5.107], [1.853, 1.849, 10.365], [10.431, 0.478, 0.838], [7.302, 0.124, 7.667], [1.374, 3.205, 1.793], [3.907, 9.586, 6.875], [8.05, 5.921, 1.592], [9.19, 0.627, 3.514], [2.524, 2.982, 4.713], [4.777, 6.378, 0.213], [10.763, 5.321, 2.696], [8.646, 3.169, 6.701], [2.27, 0.619, 2.272], [10.067, 0.928, 6.378], [6.946, 2.666, 8.599], [9.2, 2.707, 1.01], [0.131, 4.741, 7.481], [0.654, 9.279, 10.601], [8.208, 4.977, 9.064], [9.274, 9.323, 5.764], [4.512, 7.446, 5.526], [5.085, 7.337, 2.708], [9.223, 9.981, 9.315], [4.289, 10.404, 3.958], [2.201, 6.091, 0.189], [10.172, 2.166, 8.984], [10.718, 3.032, 4.918], [8.858, 7.332, 7.71], [10.154, 6.915, 10.362], [4.679, 1.3, 8.445], [4.087, 1.442, 6.003], [1.115, 10.124, 7.742], [3.153, 7.257, 8.465], [7.455, 5.685, 5.82], [10.861, 7.832, 1.745], [2.693, 4.619, 8.207], [7.237, 8.815, 4.105], [2.019, 10.874, 5.345], [1.884, 2.151, 7.348], [7.851, 7.945, 10.478], [0.167, 9.498, 3.812], [6.52, 3.359, 0.722], [2.86, 5.437, 2.944], [5.474, 8.821, 9.189], [3.345, 5.224, 5.889], [2.989, 10.22, 9.355], [8.267, 3.297, 3.465], [0.683, 7.136, 8.212], [4.18, 2.386, 2.708], [5.467, 3.501, 6.634], [5.485, 5.856, 8.25], [9.206, 7.118, 4.216], [2.337, 8.151, 3.082], [0.873, 5.598, 5.061], [6.752, 0.882, 2.349]], "Sn": [[3.384, 6.996, 1.66], [6.012, 1.477, 6.875], [3.046, 2.19, 1.022], [3.402, 3.382, 6.636], [1.703, 8.676, 9.069], [3.15, 1.169, 4.048], [8.103, 7.61, 5.866], [7.028, 4.526, 7.456], [4.507, 9.834, 10.605], [0.11, 2.387, 0.156], [9.617, 8.787, 0.123], [10.775, 2.779, 7.026], [1.747, 6.113, 6.821], [9.925, 5.945, 8.662], [0.33, 5.931, 0.863], [8.836, 2.05, 4.919], [8.541, 0.851, 1.485], [8.598, 0.998, 8.851], [2.946, 0.349, 7.551], [3.873, 5.385, 9.622], [1.229, 4.124, 3.672], [9.051, 9.483, 3.681], [4.853, 7.841, 7.481], [5.724, 2.175, 10.168], [0.273, 10.022, 5.928]]}}, "structure_relaxed_by_dft": {"cubic_cell_side_angstrom": 10.866, "positions_angstrom": {"In": [[1.342, 9.703, 1.747], [8.247, 4.369, 0.22], [3.192, 8.935, 4.937], [6.517, 7.246, 1.052], [7.538, 8.907, 8.661], [6.23, 2.844, 2.847], [4.541, 5.816, 4.245], [5.938, 9.932, 2.962], [0.502, 7.261, 3.849], [8.163, 5.327, 3.629]], "O": [[6.632, 8.444, 6.857], [6.088, 4.761, 3.556], [10.533, 4.437, 10.508], [8.61, 9.589, 1.701], [1.395, 8.063, 5.79], [4.562, 0.889, 0.345], [4.118, 3.503, 10.461], [7.46, 0.893, 10.499], [3.07, 8.742, 0.628], [5.88, 9.28, 1.036], [6.874, 1.48, 5.091], [1.864, 1.844, 10.344], [10.441, 0.479, 0.851], [7.283, 0.117, 7.648], [1.374, 3.21, 1.781], [3.9, 9.587, 6.872], [8.043, 5.912, 1.59], [9.175, 0.621, 3.519], [2.52, 2.984, 4.708], [4.782, 6.368, 0.22], [10.723, 5.299, 2.687], [8.631, 3.178, 6.685], [2.27, 0.623, 2.265], [10.038, 0.918, 6.396], [6.939, 2.669, 8.584], [9.198, 2.705, 0.994], [0.128, 4.725, 7.469], [0.647, 9.28, 10.593], [8.2, 4.974, 9.051], [9.267, 9.315, 5.77], [4.496, 7.432, 5.54], [5.081, 7.329, 2.72], [9.223, 9.967, 9.298], [4.283, 10.404, 3.953], [2.203, 6.077, 0.187], [10.16, 2.163, 8.98], [10.722, 3.005, 4.914], [8.867, 7.318, 7.689], [10.154, 6.91, 10.352], [4.672, 1.309, 8.442], [4.078, 1.435, 5.998], [1.116, 10.107, 7.742], [3.164, 7.254, 8.489], [7.452, 5.684, 5.81], [10.861, 7.817, 1.745], [2.689, 4.611, 8.199], [7.225, 8.812, 4.113], [2.003, 0.007, 5.335], [1.874, 2.146, 7.341], [7.843, 7.933, 10.469], [0.169, 9.496, 3.809], [6.518, 3.346, 0.727], [2.841, 5.441, 2.948], [5.475, 8.829, 9.183], [3.315, 5.216, 5.868], [2.988, 10.212, 9.355], [8.281, 3.291, 3.45], [0.691, 7.12, 8.21], [4.181, 2.383, 2.709], [5.45, 3.504, 6.621], [5.477, 5.839, 8.245], [9.202, 7.127, 4.201], [2.339, 8.156, 3.08], [0.84, 5.591, 5.054], [6.747, 0.887, 2.333]], "Sn": [[3.383, 6.991, 1.664], [6.0, 1.48, 6.861], [3.05, 2.198, 1.018], [3.39, 3.379, 6.629], [1.707, 8.661, 9.077], [3.138, 1.171, 4.045], [8.093, 7.608, 5.853], [7.019, 4.528, 7.444], [4.505, 9.825, 10.604], [0.119, 2.385, 0.143], [9.606, 8.774, 0.119], [10.76, 2.77, 7.025], [1.733, 6.108, 6.804], [9.923, 5.934, 8.657], [0.33, 5.917, 0.861], [8.828, 2.051, 4.914], [8.545, 0.854, 1.485], [8.594, 0.982, 8.825], [2.942, 0.353, 7.562], [3.865, 5.39, 9.614], [1.212, 4.116, 3.669], [9.045, 9.47, 3.684], [4.846, 7.843, 7.484], [5.725, 2.174, 10.16], [0.274, 10.011, 5.928]]}}, "run_times": ["melt and quench on the learned potential PET-MAD-S 1.6 (with VASP's single points, to correct its pressure), 6 runs (97 to 102 atoms): 2,075 to 7,798 s each on 16 vCPUs (AMD EPYC, Intel Xeon).", "r²SCAN+rVV10 relaxation in VASP, 6 runs (97 to 102 atoms): 380 to 869 s each on 16 vCPUs (AMD EPYC, Intel Xeon).", "r²SCAN response to a field in VASP, 4 runs (97 atoms): 1,160 to 2,464 s each on 16 vCPUs (AMD EPYC, Intel Xeon).", "r²SCAN+rVV10 force constants in VASP, 4 runs (97 atoms): 707 to 1,417 s each on 16 vCPUs (AMD EPYC).", "r²SCAN+rVV10 elastic constants in VASP, 6 runs (97 to 102 atoms): 1,165 to 1,996 s each on 16 vCPUs (AMD EPYC, Intel Xeon).", "HSE06 levels in VASP, 4 runs (97 atoms): 274 to 578 s each on 16 vCPUs (AMD EPYC).", "r²SCAN optical spectrum in VASP, 4 runs (97 atoms): 1,273 to 2,274 s each on 16 vCPUs (AMD EPYC, Intel Xeon)."]}